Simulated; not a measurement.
{"step": "AlHI* → AlH* + I*", "face": "θ-CuAl₂(101)", "about": "Part of a network of reactions for the thermal atomic layer deposition of CuAl2 on itself. The slab was cut from the crystal at rev-vdW-DF2's lattice (a = 6.044, c = 4.870 Å), and is 6.3 Å thick, with its lowest 42% of atoms held and Al and Cu outermost. In rev-vdW-DF2 its surface energy is 20% above that of the lowest face that was tried, (001), at chemical potentials midway between those of the film's equilibria with its two neighbouring solids. In rev-vdW-DF2's tests of this slab with Cl, CO and an adatom, a finer k-mesh than the energies' moved an energy of adsorption by up to 0.03 eV (2.5%), a wider cell (where the site was the same) by 0.01 eV (1.1%), and more held layers by 0.11 eV (10.4%), where the percentages are of those energies' mean size. By rev-vdW-DF2's static energies this ending would take up more Al even at the film's Al-poor limit, so a lone fragment here binds to a face that would probably be partly covered. The film is taken to be this form of the crystal, though it may grow in another, or be amorphous.", "method": "Plane-wave PAW DFT in our DFT code. rev-vdW-DF2 made the structures and vibrations, from starts that learned potentials proposed, and r²SCAN+rVV10, optB88-vdW and RPBE are single points on those structures. optB88-vdW is close kin to rev-vdW-DF2, so their agreement shows little, and RPBE has no dispersion, so it binds large fragments too weakly. A star marks what is adsorbed. Each fragment is alone in its cell on a clean face, where a film that grows is crowded and rough. Energies are electronic, with no zero-point energy unless they say so. The slab is Al48Cu24, with its lowest 30 atoms held, in a cell of 1.41 nm² by 22.5 Å, with a dipole correction. Its k-mesh is 2×2 shifted for structures and 3×3 shifted for energies, which are extrapolated from a Gaussian smearing of 0.2 eV. Each energy had a search for lower electronic states. rev-vdW-DF2's also tested for a magnet, and the other methods have spin only where it found one. Wavenumbers are with the slab held still, so by the reduced mass the stretch of a bond to one of its atoms is too low, by up to about half where that atom is much the lighter. Reactants and products are each at their lowest found, and apart, from runs that aren't among those timed here. Atoms count as bonded within 1.22 times the sum of their covalent radii plus 0.1 Å, and hollows of different stacking aren't told apart.", "search": "The learned potential PET-MAD began 18 scans and 40 guesses with the bonds half made, and refined the lowest, which it also tried at 24 other places. Another learned potential climbed from 32 copies of the lowest tops. DFT tried 4 of the lowest paths, and a lower one may exist. Moves between sites and conformers are taken to be faster than the step. One calculator jumped between all these structures, which is the likely cause of any warning on its trajectory's energy.", "known_errors": ["Against 15 barriers of small molecules on Ru, Rh, Ir and NiAl, derived from measurements (three are those of functionals that match molecular beams, one of them RPBE), the mean absolute error was 0.41 eV (46% of the mean size) in rev-vdW-DF2, 0.50 (55%) in r²SCAN+rVV10, 0.35 (39%) in optB88-vdW and 0.16 (18%) in RPBE. On average rev-vdW-DF2 put the 7 from the gas 0.56 eV (77%) too low, the 5 splittings on the surface 0.29 eV (31%) too low and the 3 recombinations 0.28 eV (22%) too high. In rev-vdW-DF2, 29 differences between them of over 0.2 eV (0.87 on average) were 58% off, and 86% had the right sign. So rev-vdW-DF2 missed our pass mark (0.2 eV and 25%, with differences under 50% off and 85% right in sign). RPBE met it. Trends between faces are barely tested. No measured case had a halogen, a precursor or a large ligand, or was on Mo or a silicide.", "In all 26 whole reactions that were checked against tabulated enthalpies (of metal halides, carbonyls and RuO₄), all four methods put the way from the gaseous precursor to the film too far uphill, by a mean 1.6 to 1.9 eV a molecule (47% to 57% of the mean size). Their spread doesn't show this error, and how it's shared among the steps is unknown.", "A random 162 steps were searched again on PET-MAD alone, about three times as hard and from another seed. In rev-vdW-DF2 its top was over 0.1 eV lower (about 14% of a typical barrier) in 24, and that much higher in 11. Only 10 of the lower ones were converged saddles that lead to the products, and those were at most 0.5 eV lower.", "As a test of the program alone, VASP made r²SCAN+rVV10 single points on the same structures for 1099 steps of smaller fragments without spin. Its barriers differed from our DFT code's by a mean 0.004 eV (0.6% of their mean size), and by at most 0.03."], "outcome": "The top is a saddle that was converged on DFT's forces, with a negative curvature along its mode. DFT relaxations from its two sides gave the structures before and after it. Those could stop at 0.05 eV/Å, so either may be a shelf and no true minimum.", "top_above_the_reactants_eV": {"rev-vdW-DF2": 0.18, "r²SCAN+rVV10": 0.17, "optB88-vdW": 0.25, "RPBE": 0.37, "range": "0.20 eV, 82% of their mean size (0.08 eV without RPBE)"}, "reaction_energy_eV": {"rev-vdW-DF2": -0.1, "r²SCAN+rVV10": -0.24, "optB88-vdW": -0.03, "RPBE": -0.04, "range": "0.21 eV, 205% of their mean size (0.21 eV without RPBE)", "signs": "too near zero to tell"}, "rates": {"about": "By transition-state theory, at kT/h over the highest in free energy of the top and the two sides, with no tunnelling, diffusion or count of equivalent paths. Where two fragments meet, a constant is per site, and is to be multiplied by both coverages. The adsorbate's atoms vibrate harmonically on a rigid slab, with imaginary modes and those under 50 cm⁻¹ raised to that, which understates the entropy of what is loosely bound.", "°C": [200, 300, 400], "forward": {"rev-vdW-DF2_zero_point_change_to_the_top_eV": 0.0, "rev-vdW-DF2_prefactor_over_the_top_at_300_°C_per_s": "1.2e+12", "log10_rate_constant_per_s": {"rev-vdW-DF2": [10.2, 10.5, 10.7], "r²SCAN+rVV10": [10.3, 10.6, 10.8], "optB88-vdW": [9.4, 9.8, 10.2], "RPBE": [8.2, 8.8, 9.3], "range": [2.1, 1.8, 1.5], "range_without_RPBE": [0.9, 0.8, 0.6]}}, "backward": {"rev-vdW-DF2_zero_point_change_to_the_top_eV": 0.02, "rev-vdW-DF2_prefactor_over_the_top_at_300_°C_per_s": "7.2e+11", "log10_rate_constant_per_s": {"rev-vdW-DF2": [8.7, 9.2, 9.6], "r²SCAN+rVV10": [7.3, 8.1, 8.6], "optB88-vdW": [8.6, 9.1, 9.5], "RPBE": [7.3, 8.1, 8.6], "range": [1.4, 1.1, 1.0], "range_without_RPBE": [1.4, 1.1, 1.0]}}}, "in_rev-vdW-DF2": {"apart": {"AlHI*": "Al to 2 Al and 1 Cu; H to 1 Al", "AlH*": "Al to 5 Al and 1 Cu", "I*": "I to 1 Al and 1 Cu"}, "along_the_path": {"before": {"eV_against_the_top_on_the_structures_mesh": -0.2, "parting_Al1–I3_Å": 2.54, "bonded": "Al to 4 Al and 1 Cu; H to 1 Al"}, "top": {"eV_against_the_top_on_the_structures_mesh": 0.0, "parting_Al1–I3_Å": 2.89, "bonded": "Al to 4 Al and 1 Cu; H to 1 Al; I to 1 Al and 1 Cu"}, "after": {"eV_against_the_top_on_the_structures_mesh": -0.3, "parting_Al1–I3_Å": 4.48, "bonded": "Al to 5 Al and 1 Cu; H to 1 Al; I to 1 Al and 1 Cu"}}, "at_the_top": {"bonds_to_the_slab_Å": {"Al1–Cu(s)": [2.52], "Al1–Al(s)": [2.71, 2.73, 2.78, 3.04], "H2–Al(s)": [1.81], "I3–Al(s)": [3.03], "I3–Cu(s)": [3.05]}, "own_bonds_Å": {"Al1–H2": 1.7, "Al1–I3": 2.89}, "bader_charge_e": -0.45, "bader_charges_e": {"Al1": 0.94, "H2": -0.82, "I3": -0.57}, "work_function_eV": {"clean": 4.6, "with_it": 4.55}, "d_band_centre_of_the_bonded_atoms_when_clean_eV": -3.3, "largest_move_of_a_slab_atom_Å": 0.44, "wavenumbers_cm-1": "20i 36 71 167 189 237 620 885 1329", "structure_Å": "Al1 0.00 0.00 0.86; H2 -0.80 -1.47 1.16; I3 -2.34 1.06 2.18; Al(s) 0.28 -0.12 -1.91; Al(s) -1.65 1.48 -0.74; Cu(s) 2.27 -0.21 -0.20; Al(s) 1.25 2.21 -0.07; Al(s) -2.02 -2.09 -0.03; Cu(s) -3.67 -0.23 -0.24"}}, "run_times": ["a search for a fragment's poses with the learned potential PET-MAD (75 atoms): 203 s on 16 vCPUs (Intel Xeon).", "a search for a step's saddles with the learned potential PET-MAD (75 atoms): 573 s on 16 vCPUs (AMD EPYC).", "rev-vdW-DF2 search for a saddle and its ends in our DFT code, with the learned potential PET-MAD choosing the steps, 2 runs (75 atoms): 326 to 704 s each on 16 vCPUs (AMD EPYC).", "rev-vdW-DF2 relaxation of a slab in our DFT code (72 atoms): 53 s on 16 vCPUs (Intel Xeon).", "rev-vdW-DF2 single point on a slab in our DFT code, with a search for lower electronic states, 3 runs (72 to 75 atoms): 18 to 276 s each on 16 vCPUs (AMD EPYC, Intel Xeon).", "r²SCAN+rVV10 single point on a slab in our DFT code, with a search for lower electronic states, 2 runs (72 to 75 atoms): 152 to 168 s each on 16 vCPUs (Intel Xeon).", "optB88-vdW single point on a slab in our DFT code, with a search for lower electronic states, 2 runs (72 to 75 atoms): 28 to 34 s each on 16 vCPUs (AMD EPYC).", "RPBE single point on a slab in our DFT code, with a search for lower electronic states, 2 runs (72 to 75 atoms): 21 to 98 s each on 16 vCPUs (AMD EPYC, Intel Xeon).", "searches for saddles and their ends with a learned potential, and not DFT (75 atoms): 15 s on one shared H100.", "rev-vdW-DF2 force constants of an adsorbate by finite differences in our DFT code (75 atoms): 175 s on 16 vCPUs (AMD EPYC)."]}